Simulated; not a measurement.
{"material": "amorphous Sc₀.₇Er₀.₃O₁.₅ on GaN", "family": "amorphous insulators on GaN and silicon carbide", "design": {"channel": "GaN", "host": "Sc", "guest": "Er", "share": 0.3, "nitrogen": 0}, "what": "one periodic stack of amorphous Sc₀.₇Er₀.₃O₁.₅ and GaN(0001), with two interfaces", "formula": "Er13Ga120Sc31H18N120O75", "method": "Quenched from the melt with the learned potential PET-MAD, and partly relaxed in r²SCAN (our DFT code) with the channel's inner planes held. The barriers use this stack's line-up, HSE06 edges for the channel, and dielectric-dependent PBE0 edges for the vibrating glass. The channel is two mirrored halves, whose backs are capped with hydrogen and face each other across a gap.", "check_against_measurements": {"summary": "Barriers for holes were compared with 18 photoemission values from three groups, mostly of simple oxides on GaN. A change of insulator within one group's values was 0.63 eV off, against 1.03 eV for predicting no change, but among the metal oxides alone it was hardly better than predicting no change. Barriers for electrons failed the same check (1.6 eV off, no better than no change), and oxynitrides, the interface's own dipole and the other properties are unchecked.", "properties": {"barrier for holes": {"bar": "missed, with an error in a change of 0.63 eV, where 0.5 was allowed and predicting no change gives 1.03", "least_change_taken_as_resolved": "0.65 eV"}}, "failed": {"barrier for electrons": "an error in a change of 1.63 eV, against a bar of 0.50 and 1.60 for predicting no change"}}, "known_limit": "Against 12 measured cases on GaN and SiC, ten of this method's conduction edges were within about 0.8 eV, as often high as low. MgO's was about 3 eV too low, and that of an oxide of Al and Ti 1.5 eV too high. So a change in the barrier for electrons between insulators was no better than predicting none. Where our DFT code holds a lanthanide's 4f shell in the core, it uses pslibrary's PAW files with an added f projector. That projector was set by agreement with VASP, so a repeat in VASP isn't wholly independent.", "caveats": ["The learned potential treated Er as Y. DFT has Er with its 4f shell in the core, so the edges leave out any 4f levels.", "By our own rule, a cell is partly crystallised if its cations' strongest Bragg peak is over half a perfect crystal's. Glassy ones have 0.15 to 0.4 of it, and some lie between.", "The hybrid's gaps of these glasses can miss those of real films by about 2 eV either way. Silica's is 9.9 eV against a measured 8.9 (Afanas'ev and Stesmans, 2000), and MgO's barriers on GaN are 2.3 eV for holes and 0.1 for electrons, against a measured 1.2 and 2.8 (Supardan and colleagues, 2019)."], "quench_ps": 13.8, "partly_crystallised": false, "strongest_bragg_peak_of_the_cations": 0.483, "barriers_ev": {"electrons": 1.631, "holes": 1.075}, "r2scan_gap_at_one_k_point_ev": 2.38, "largest_force_left_ev_angstrom": 0.129, "structure_from_learned_potential": {"lattice_angstrom": [[9.567, 5.524, 0.0], [-9.567, 5.524, 0.0], [0.0, 0.0, 47.511]], "sites_fractional": [["Ga", 0.0061, 0.5038, 0.5898], ["Ga", 0.1731, 0.8388, 0.589], ["Ga", 0.0029, 0.0026, 0.5909], ["Ga", 0.171, 0.337, 0.5907], ["Ga", 0.3392, 0.6712, 0.59], ["Ga", 0.3368, 0.1694, 0.5897], ["Ga", 0.5061, 0.5032, 0.5912], ["Ga", 0.67, 0.8326, 0.5917], ["Ga", 0.5112, 0.0026, 0.5893], ["Ga", 0.6688, 0.3345, 0.5905], ["Ga", 0.8368, 0.6688, 0.5912], ["Ga", 0.8391, 0.1733, 0.5909], ["N", 0.1714, 0.6711, 0.5766], ["N", 0.3409, 0.0047, 0.5768], ["N", 0.1693, 0.1686, 0.5773], ["N", 0.3389, 0.5024, 0.5775], ["N", 0.5066, 0.8339, 0.5766], ["N", 0.5022, 0.3359, 0.577], ["N", 0.6711, 0.6675, 0.5773], ["N", 0.8361, 0.0026, 0.578], ["N", 0.6741, 0.1724, 0.5765], ["N", 0.8374, 0.5029, 0.5775], ["N", 0.0031, 0.8359, 0.5774], ["N", 0.0062, 0.3377, 0.5767], ["Ga", 0.1673, 0.667, 0.5356], ["Ga", 0.3346, 0.0008, 0.5357], ["Ga", 0.1667, 0.1669, 0.536], ["Ga", 0.3342, 0.5001, 0.5362], ["Ga", 0.5011, 0.8331, 0.5358], ["Ga", 0.5004, 0.334, 0.5359], ["Ga", 0.6671, 0.6668, 0.5362], ["Ga", 0.8333, 0.0002, 0.5365], ["Ga", 0.6681, 0.1678, 0.5357], ["Ga", 0.8338, 0.5005, 0.5362], ["Ga", 0.9999, 0.8335, 0.536], ["Ga", 0.0006, 0.3336, 0.5358], ["N", 0.0, 0.5, 0.5224], ["N", 0.1667, 0.8333, 0.5224], ["N", 0.0, 0.0, 0.5224], ["N", 0.1667, 0.3333, 0.5224], ["N", 0.3333, 0.6667, 0.5224], ["N", 0.3333, 0.1667, 0.5224], ["N", 0.5, 0.5, 0.5224], ["N", 0.6667, 0.8333, 0.5224], ["N", 0.5, 0.0, 0.5224], ["N", 0.6667, 0.3333, 0.5224], ["N", 0.8333, 0.6667, 0.5224], ["N", 0.8333, 0.1667, 0.5224], ["Ga", 0.0, 0.5, 0.4812], ["Ga", 0.1667, 0.8333, 0.4812], ["Ga", 0.0, 0.0, 0.4812], ["Ga", 0.1667, 0.3333, 0.4812], ["Ga", 0.3333, 0.6667, 0.4812], ["Ga", 0.3333, 0.1667, 0.4812], ["Ga", 0.5, 0.5, 0.4812], ["Ga", 0.6667, 0.8333, 0.4812], ["Ga", 0.5, 0.0, 0.4812], ["Ga", 0.6667, 0.3333, 0.4812], ["Ga", 0.8333, 0.6667, 0.4812], ["Ga", 0.8333, 0.1667, 0.4812], ["N", 0.1667, 0.6667, 0.4677], ["N", 0.3333, 1.0, 0.4677], ["N", 0.1667, 0.1667, 0.4677], ["N", 0.3333, 0.5, 0.4677], ["N", 0.5, 0.8333, 0.4677], ["N", 0.5, 0.3333, 0.4677], ["N", 0.6667, 0.6667, 0.4677], ["N", 0.8333, 1.0, 0.4677], ["N", 0.6667, 0.1667, 0.4677], ["N", 0.8333, 0.5, 0.4677], ["N", 0.0, 0.8333, 0.4677], ["N", 1.0, 0.3333, 0.4677], ["Ga", 0.1667, 0.6667, 0.4266], ["Ga", 0.3333, 1.0, 0.4266], ["Ga", 0.1667, 0.1667, 0.4266], ["Ga", 0.3333, 0.5, 0.4266], ["Ga", 0.5, 0.8333, 0.4266], ["Ga", 0.5, 0.3333, 0.4266], ["Ga", 0.6667, 0.6667, 0.4266], ["Ga", 0.8333, 1.0, 0.4266], ["Ga", 0.6667, 0.1667, 0.4266], ["Ga", 0.8333, 0.5, 0.4266], ["Ga", 0.0, 0.8333, 0.4266], ["Ga", 1.0, 0.3333, 0.4266], ["N", 0.0, 0.5, 0.4131], ["N", 0.1667, 0.8333, 0.4131], ["N", 0.0, 0.0, 0.4131], ["N", 0.1667, 0.3333, 0.4131], ["N", 0.3333, 0.6667, 0.4131], ["N", 0.3333, 0.1667, 0.4131], ["N", 0.5, 0.5, 0.4131], ["N", 0.6667, 0.8333, 0.4131], ["N", 0.5, 0.0, 0.4131], ["N", 0.6667, 0.3333, 0.4131], ["N", 0.8333, 0.6667, 0.4131], ["N", 0.8333, 0.1667, 0.4131], ["Ga", 0.0, 0.5, 0.3719], ["Ga", 0.1667, 0.8333, 0.3719], ["Ga", 0.0, 0.0, 0.3719], ["Ga", 0.1667, 0.3333, 0.3719], ["Ga", 0.3333, 0.6667, 0.3719], ["Ga", 0.3333, 0.1667, 0.3719], ["Ga", 0.5, 0.5, 0.3719], ["Ga", 0.6667, 0.8333, 0.3719], ["Ga", 0.5, 0.0, 0.3719], ["Ga", 0.6667, 0.3333, 0.3719], ["Ga", 0.8333, 0.6667, 0.3719], ["Ga", 0.8333, 0.1667, 0.3719], ["N", 0.1667, 0.6667, 0.3584], ["N", 0.3333, 1.0, 0.3584], ["N", 0.1667, 0.1667, 0.3584], ["N", 0.3333, 0.5, 0.3584], ["N", 0.5, 0.8333, 0.3584], ["N", 0.5, 0.3333, 0.3584], ["N", 0.6667, 0.6667, 0.3584], ["N", 0.8333, 1.0, 0.3584], ["N", 0.6667, 0.1667, 0.3584], ["N", 0.8333, 0.5, 0.3584], ["N", 0.0, 0.8333, 0.3584], ["N", 1.0, 0.3333, 0.3584], ["H", 0.3333, 1.0, 0.3369], ["H", 0.1667, 0.1667, 0.3369], ["H", 0.3333, 0.5, 0.3369], ["H", 0.5, 0.8333, 0.3369], ["H", 0.6667, 0.6667, 0.3369], ["H", 0.6667, 0.1667, 0.3369], ["H", 0.8333, 0.5, 0.3369], ["H", 0.0, 0.8333, 0.3369], ["H", 1.0, 0.3333, 0.3369], ["Ga", 0.9973, 0.5001, 0.9988], ["Ga", 0.1632, 0.8363, 0.9996], ["Ga", 0.9976, 0.9984, 0.0021], ["Ga", 0.1644, 0.335, 0.0001], ["Ga", 0.3331, 0.6674, 1.0], ["Ga", 0.3344, 0.1687, 0.0004], ["Ga", 0.4982, 0.4995, 0.9986], ["Ga", 0.6623, 0.8317, 0.0], ["Ga", 0.4971, 0.997, 0.0003], ["Ga", 0.6643, 0.3361, 0.0003], ["Ga", 0.8319, 0.669, 0.9987], ["Ga", 0.8326, 0.1687, 0.0012], ["N", 0.165, 0.6674, 0.0126], ["N", 0.332, 0.0004, 0.0133], ["N", 0.1648, 0.1677, 0.0136], ["N", 0.3323, 0.5001, 0.0131], ["N", 0.4979, 0.832, 0.0141], ["N", 0.4995, 0.3362, 0.0138], ["N", 0.6643, 0.666, 0.0129], ["N", 0.8297, 0.9996, 0.0136], ["N", 0.6644, 0.1678, 0.0133], ["N", 0.8325, 0.5024, 0.0128], ["N", 0.9961, 0.832, 0.0142], ["N", 0.9986, 0.3354, 0.0135], ["Ga", 0.1664, 0.6667, 0.054], ["Ga", 0.3331, 0.9999, 0.0545], ["Ga", 0.1668, 0.1672, 0.0547], ["Ga", 0.3338, 0.5002, 0.0543], ["Ga", 0.4998, 0.833, 0.0548], ["Ga", 0.5002, 0.3342, 0.0546], ["Ga", 0.6665, 0.6663, 0.0541], ["Ga", 0.8325, 0.9997, 0.0548], ["Ga", 0.6662, 0.1669, 0.0546], ["Ga", 0.8337, 0.5007, 0.0542], ["Ga", 0.9994, 0.8324, 0.0549], ["Ga", 0.0002, 0.3341, 0.0546], ["N", 0.0, 0.5, 0.0681], ["N", 0.1667, 0.8333, 0.0681], ["N", 0.0, 0.0, 0.0681], ["N", 0.1667, 0.3333, 0.0681], ["N", 0.3333, 0.6667, 0.0681], ["N", 0.3333, 0.1667, 0.0681], ["N", 0.5, 0.5, 0.0681], ["N", 0.6667, 0.8333, 0.0681], ["N", 0.5, 0.0, 0.0681], ["N", 0.6667, 0.3333, 0.0681], ["N", 0.8333, 0.6667, 0.0681], ["N", 0.8333, 0.1667, 0.0681], ["Ga", 0.0, 0.5, 0.1093], ["Ga", 0.1667, 0.8333, 0.1093], ["Ga", 0.0, 0.0, 0.1093], ["Ga", 0.1667, 0.3333, 0.1093], ["Ga", 0.3333, 0.6667, 0.1093], ["Ga", 0.3333, 0.1667, 0.1093], ["Ga", 0.5, 0.5, 0.1093], ["Ga", 0.6667, 0.8333, 0.1093], ["Ga", 0.5, 0.0, 0.1093], ["Ga", 0.6667, 0.3333, 0.1093], ["Ga", 0.8333, 0.6667, 0.1093], ["Ga", 0.8333, 0.1667, 0.1093], ["N", 0.1667, 0.6667, 0.1228], ["N", 0.3333, 1.0, 0.1228], ["N", 0.1667, 0.1667, 0.1228], ["N", 0.3333, 0.5, 0.1228], ["N", 0.5, 0.8333, 0.1228], ["N", 0.5, 0.3333, 0.1228], ["N", 0.6667, 0.6667, 0.1228], ["N", 0.8333, 1.0, 0.1228], ["N", 0.6667, 0.1667, 0.1228], ["N", 0.8333, 0.5, 0.1228], ["N", 0.0, 0.8333, 0.1228], ["N", 1.0, 0.3333, 0.1228], ["Ga", 0.1667, 0.6667, 0.164], ["Ga", 0.3333, 1.0, 0.164], ["Ga", 0.1667, 0.1667, 0.164], ["Ga", 0.3333, 0.5, 0.164], ["Ga", 0.5, 0.8333, 0.164], ["Ga", 0.5, 0.3333, 0.164], ["Ga", 0.6667, 0.6667, 0.164], ["Ga", 0.8333, 1.0, 0.164], ["Ga", 0.6667, 0.1667, 0.164], ["Ga", 0.8333, 0.5, 0.164], ["Ga", 0.0, 0.8333, 0.164], ["Ga", 1.0, 0.3333, 0.164], ["N", 0.0, 0.5, 0.1775], ["N", 0.1667, 0.8333, 0.1775], ["N", 0.0, 0.0, 0.1775], ["N", 0.1667, 0.3333, 0.1775], ["N", 0.3333, 0.6667, 0.1775], ["N", 0.3333, 0.1667, 0.1775], ["N", 0.5, 0.5, 0.1775], ["N", 0.6667, 0.8333, 0.1775], ["N", 0.5, 0.0, 0.1775], ["N", 0.6667, 0.3333, 0.1775], ["N", 0.8333, 0.6667, 0.1775], ["N", 0.8333, 0.1667, 0.1775], ["Ga", 0.0, 0.5, 0.2187], ["Ga", 0.1667, 0.8333, 0.2187], ["Ga", 0.0, 0.0, 0.2187], ["Ga", 0.1667, 0.3333, 0.2187], ["Ga", 0.3333, 0.6667, 0.2187], ["Ga", 0.3333, 0.1667, 0.2187], ["Ga", 0.5, 0.5, 0.2187], ["Ga", 0.6667, 0.8333, 0.2187], ["Ga", 0.5, 0.0, 0.2187], ["Ga", 0.6667, 0.3333, 0.2187], ["Ga", 0.8333, 0.6667, 0.2187], ["Ga", 0.8333, 0.1667, 0.2187], ["N", 0.1667, 0.6667, 0.2321], ["N", 0.3333, 1.0, 0.2321], ["N", 0.1667, 0.1667, 0.2321], ["N", 0.3333, 0.5, 0.2321], ["N", 0.5, 0.8333, 0.2321], ["N", 0.5, 0.3333, 0.2321], ["N", 0.6667, 0.6667, 0.2321], ["N", 0.8333, 1.0, 0.2321], ["N", 0.6667, 0.1667, 0.2321], ["N", 0.8333, 0.5, 0.2321], ["N", 0.0, 0.8333, 0.2321], ["N", 1.0, 0.3333, 0.2321], ["H", 0.3333, 1.0, 0.2536], ["H", 0.1667, 0.1667, 0.2536], ["H", 0.3333, 0.5, 0.2536], ["H", 0.5, 0.8333, 0.2536], ["H", 0.6667, 0.6667, 0.2536], ["H", 0.6667, 0.1667, 0.2536], ["H", 0.8333, 0.5, 0.2536], ["H", 0.0, 0.8333, 0.2536], ["H", 1.0, 0.3333, 0.2536], ["O", 0.5262, 0.0031, 0.6272], ["Sc", 0.0149, 0.837, 0.6526], ["O", 0.5238, 0.1558, 0.9115], ["O", 0.9971, 0.1403, 0.9149], ["O", 0.4922, 0.175, 0.7872], ["O", 0.7026, 0.0049, 0.6914], ["O", 0.3022, 0.7061, 0.7301], ["O", 0.2329, 0.9611, 0.7482], ["O", 0.6529, 0.4692, 0.6806], ["O", 0.6571, 0.3456, 0.6288], ["O", 0.0202, 0.0202, 0.8612], ["O", 0.6638, 0.8323, 0.9606], ["O", 0.8852, 0.1923, 0.8689], ["Sc", 0.1661, 0.1606, 0.9425], ["Sc", 0.3225, 0.1583, 0.7652], ["Sc", 0.1851, 0.197, 0.8794], ["O", 0.3132, 0.3218, 0.6788], ["O", 0.333, 0.8691, 0.6773], ["Sc", 0.6093, 0.3089, 0.7099], ["O", 0.0194, 0.19, 0.6762], ["O", 0.991, 0.4953, 0.9595], ["Sc", 0.0339, 0.959, 0.8215], ["O", 0.0577, 0.361, 0.7266], ["O", 0.5138, 0.9889, 0.962], ["Sc", 0.5005, 0.3318, 0.6529], ["Sc", 0.0486, 0.8008, 0.772], ["Sc", 0.1861, 0.6883, 0.6509], ["Sc", 0.2186, 0.5341, 0.8676], ["O", 0.515, 0.5063, 0.6313], ["O", 0.8264, 0.8516, 0.9138], ["O", 0.1497, 0.9937, 0.6841], ["Er", 0.3195, 0.9879, 0.8904], ["Er", 0.6921, 0.1804, 0.8798], ["O", 0.1835, 0.74, 0.7882], ["Er", 0.4877, 0.8369, 0.6994], ["O", 0.5265, 0.6752, 0.6805], ["O", 0.9587, 0.9213, 0.7767], ["Sc", 0.1595, 0.2658, 0.715], ["O", 0.4894, 0.9971, 0.7292], ["Er", 0.8357, 0.4909, 0.6557], ["O", 0.9863, 0.7605, 0.8146], ["Sc", 0.5043, 0.8712, 0.8392], ["O", 0.8079, 0.329, 0.9149], ["Er", 0.9949, 0.329, 0.9293], ["O", 0.3265, 0.7022, 0.8445], ["O", 0.4876, 0.1683, 0.678], ["Sc", 0.0041, 0.1111, 0.7677], ["Sc", 0.7642, 0.031, 0.807], ["O", 0.9938, 0.9964, 0.9627], ["Sc", 0.1303, 0.7118, 0.8288], ["O", 0.0541, 0.5022, 0.8443], ["Sc", 0.3363, 0.5058, 0.9362], ["Sc", 0.1692, 0.1691, 0.6538], ["O", 0.0255, 0.6792, 0.6747], ["Sc", 0.6723, 0.1881, 0.7755], ["O", 0.9924, 0.6768, 0.915], ["O", 0.2048, 0.2435, 0.7552], ["O", 0.5067, 0.0368, 0.8564], ["O", 0.828, 0.673, 0.9595], ["Er", 0.3487, 0.5196, 0.6568], ["O", 0.7785, 0.2156, 0.8139], ["O", 0.1775, 0.3459, 0.8557], ["O", 0.3363, 0.1679, 0.6299], ["Sc", 0.3863, 0.0147, 0.6467], ["Er", 0.1708, 0.6852, 0.9367], ["O", 0.2146, 0.0789, 0.8026], ["Er", 0.8161, 0.0068, 0.6552], ["O", 0.3281, 0.6662, 0.6284], ["O", 0.8334, 0.1686, 0.9616], ["O", 0.1741, 0.3348, 0.6301], ["O", 0.8621, 0.1894, 0.6294], ["O", 0.857, 0.8279, 0.6788], ["Sc", 0.503, 0.8397, 0.9328], ["O", 0.1617, 0.3378, 0.9608], ["O", 0.3496, 0.1877, 0.8672], ["Sc", 0.6769, 0.6748, 0.658], ["O", 0.3367, 0.1881, 0.9624], ["Sc", 0.0079, 0.3429, 0.6543], ["O", 0.731, 0.2922, 0.739], ["O", 0.6869, 0.0193, 0.913], ["O", 0.346, 0.8277, 0.9106], ["O", 0.3403, 0.6701, 0.9606], ["Sc", 0.8295, 0.5099, 0.9341], ["Er", 0.8391, 0.1831, 0.7178], ["Sc", 0.6635, 0.6691, 0.9332], ["O", 0.2982, 0.3233, 0.9147], ["O", 0.0146, 0.5081, 0.6291], ["Er", 0.4894, 0.3212, 0.9292], ["O", 0.4972, 0.5035, 0.9593], ["Er", 0.3706, 0.8574, 0.7641], ["O", 0.0121, 0.0025, 0.6307], ["Sc", 0.9885, 0.2947, 0.8355], ["O", 0.686, 0.8197, 0.6302], ["O", 0.7062, 0.9225, 0.8457], ["Sc", 0.3424, 0.0273, 0.7095], ["Sc", 0.831, 0.9987, 0.9414], ["O", 0.5439, 0.9334, 0.7981], ["O", 0.9749, 0.128, 0.8109], ["O", 0.9859, 0.7226, 0.7335], ["Sc", 0.986, 0.8897, 0.7131], ["O", 0.1848, 0.8525, 0.6286], ["O", 0.1642, 0.0189, 0.9138], ["Sc", 0.6555, 0.1629, 0.9431], ["O", 0.1739, 0.5309, 0.6764], ["O", 0.4954, 0.6664, 0.9154], ["Er", 0.3837, 0.1055, 0.829], ["O", 0.2239, 0.9023, 0.8471], ["Sc", 0.0006, 0.8424, 0.9335], ["Er", 0.0865, 0.5728, 0.7154], ["O", 0.985, 0.068, 0.7249], ["O", 0.1417, 0.8343, 0.9615], ["O", 0.6701, 0.5104, 0.9146], ["O", 0.4279, 0.2237, 0.7281], ["O", 0.1782, 0.5102, 0.9106], ["O", 0.661, 0.3343, 0.961], ["Sc", 0.851, 0.9943, 0.8793], ["O", 0.8012, 0.1, 0.7642], ["O", 0.8718, 0.3552, 0.6836], ["O", 0.8443, 0.6748, 0.631]]}, "structure_after_r2scan": {"lattice_angstrom": [[9.567, 5.524, 0.0], [-9.567, 5.524, 0.0], [0.0, 0.0, 47.511]], "sites_fractional": [["Ga", 0.0021, 0.5009, 0.5899], ["Ga", 0.1697, 0.8362, 0.5898], ["Ga", 0.9997, 0.999, 0.5918], ["Ga", 0.1686, 0.3347, 0.5906], ["Ga", 0.3363, 0.6684, 0.5903], ["Ga", 0.3338, 0.1662, 0.5899], ["Ga", 0.5026, 0.501, 0.5914], ["Ga", 0.6681, 0.831, 0.5921], ["Ga", 0.5074, 0.0002, 0.5895], ["Ga", 0.6664, 0.3323, 0.5907], ["Ga", 0.8339, 0.6662, 0.5921], ["Ga", 0.836, 0.169, 0.5911], ["N", 0.1685, 0.6689, 0.5769], ["N", 0.3371, 0.0015, 0.5769], ["N", 0.1661, 0.1656, 0.5776], ["N", 0.3362, 0.5002, 0.5774], ["N", 0.5041, 0.8316, 0.5768], ["N", 0.4995, 0.3336, 0.5773], ["N", 0.6687, 0.6654, 0.5777], ["N", 0.8342, 0.9997, 0.578], ["N", 0.6715, 0.17, 0.5767], ["N", 0.8343, 0.5009, 0.5776], ["N", 0.0002, 0.8332, 0.5779], ["N", 0.0032, 0.3351, 0.5769], ["Ga", 0.167, 0.6669, 0.5359], ["Ga", 0.334, 0.0003, 0.5358], ["Ga", 0.1662, 0.1663, 0.5362], ["Ga", 0.3339, 0.5, 0.5362], ["Ga", 0.501, 0.8329, 0.536], ["Ga", 0.5001, 0.3338, 0.5361], ["Ga", 0.667, 0.6666, 0.5365], ["Ga", 0.8332, 0.9998, 0.5366], ["Ga", 0.6678, 0.1676, 0.5359], ["Ga", 0.8333, 0.5005, 0.5363], ["Ga", 0.9995, 0.8332, 0.5364], ["Ga", 0.0003, 0.3334, 0.536], ["N", 0.0, 0.5, 0.5224], ["N", 0.1667, 0.8333, 0.5224], ["N", 0.0, 0.0, 0.5224], ["N", 0.1667, 0.3333, 0.5224], ["N", 0.3333, 0.6667, 0.5224], ["N", 0.3333, 0.1667, 0.5224], ["N", 0.5, 0.5, 0.5224], ["N", 0.6667, 0.8333, 0.5224], ["N", 0.5, 0.0, 0.5224], ["N", 0.6667, 0.3333, 0.5224], ["N", 0.8333, 0.6667, 0.5224], ["N", 0.8333, 0.1667, 0.5224], ["Ga", 0.0, 0.5, 0.4812], ["Ga", 0.1667, 0.8333, 0.4812], ["Ga", 0.0, 0.0, 0.4812], ["Ga", 0.1667, 0.3333, 0.4812], ["Ga", 0.3333, 0.6667, 0.4812], ["Ga", 0.3333, 0.1667, 0.4812], ["Ga", 0.5, 0.5, 0.4812], ["Ga", 0.6667, 0.8333, 0.4812], ["Ga", 0.5, 0.0, 0.4812], ["Ga", 0.6667, 0.3333, 0.4812], ["Ga", 0.8333, 0.6667, 0.4812], ["Ga", 0.8333, 0.1667, 0.4812], ["N", 0.1667, 0.6667, 0.4677], ["N", 0.3333, 1.0, 0.4677], ["N", 0.1667, 0.1667, 0.4677], ["N", 0.3333, 0.5, 0.4677], ["N", 0.5, 0.8333, 0.4677], ["N", 0.5, 0.3333, 0.4677], ["N", 0.6667, 0.6667, 0.4677], ["N", 0.8333, 1.0, 0.4677], ["N", 0.6667, 0.1667, 0.4677], ["N", 0.8333, 0.5, 0.4677], ["N", 0.0, 0.8333, 0.4677], ["N", 1.0, 0.3333, 0.4677], ["Ga", 0.1667, 0.6667, 0.4266], ["Ga", 0.3333, 1.0, 0.4266], ["Ga", 0.1667, 0.1667, 0.4266], ["Ga", 0.3333, 0.5, 0.4266], ["Ga", 0.5, 0.8333, 0.4266], ["Ga", 0.5, 0.3333, 0.4266], ["Ga", 0.6667, 0.6667, 0.4266], ["Ga", 0.8333, 1.0, 0.4266], ["Ga", 0.6667, 0.1667, 0.4266], ["Ga", 0.8333, 0.5, 0.4266], ["Ga", 0.0, 0.8333, 0.4266], ["Ga", 1.0, 0.3333, 0.4266], ["N", 0.0, 0.5, 0.4131], ["N", 0.1667, 0.8333, 0.4131], ["N", 0.0, 0.0, 0.4131], ["N", 0.1667, 0.3333, 0.4131], ["N", 0.3333, 0.6667, 0.4131], ["N", 0.3333, 0.1667, 0.4131], ["N", 0.5, 0.5, 0.4131], ["N", 0.6667, 0.8333, 0.4131], ["N", 0.5, 0.0, 0.4131], ["N", 0.6667, 0.3333, 0.4131], ["N", 0.8333, 0.6667, 0.4131], ["N", 0.8333, 0.1667, 0.4131], ["Ga", 0.0, 0.5, 0.3719], ["Ga", 0.1667, 0.8333, 0.3719], ["Ga", 0.0, 0.0, 0.3719], ["Ga", 0.1667, 0.3333, 0.3719], ["Ga", 0.3333, 0.6667, 0.3719], ["Ga", 0.3333, 0.1667, 0.3719], ["Ga", 0.5, 0.5, 0.3719], ["Ga", 0.6667, 0.8333, 0.3719], ["Ga", 0.5, 0.0, 0.3719], ["Ga", 0.6667, 0.3333, 0.3719], ["Ga", 0.8333, 0.6667, 0.3719], ["Ga", 0.8333, 0.1667, 0.3719], ["N", 0.1667, 0.6667, 0.3584], ["N", 0.3333, 1.0, 0.3584], ["N", 0.1667, 0.1667, 0.3584], ["N", 0.3333, 0.5, 0.3584], ["N", 0.5, 0.8333, 0.3584], ["N", 0.5, 0.3333, 0.3584], ["N", 0.6667, 0.6667, 0.3584], ["N", 0.8333, 1.0, 0.3584], ["N", 0.6667, 0.1667, 0.3584], ["N", 0.8333, 0.5, 0.3584], ["N", 0.0, 0.8333, 0.3584], ["N", 1.0, 0.3333, 0.3584], ["H", 0.3333, 1.0, 0.3369], ["H", 0.1667, 0.1667, 0.3369], ["H", 0.3333, 0.5, 0.3369], ["H", 0.5, 0.8333, 0.3369], ["H", 0.6667, 0.6667, 0.3369], ["H", 0.6667, 0.1667, 0.3369], ["H", 0.8333, 0.5, 0.3369], ["H", 0.0, 0.8333, 0.3369], ["H", 1.0, 0.3333, 0.3369], ["Ga", 0.9984, 0.5006, 0.9988], ["Ga", 0.1635, 0.8348, 0.9989], ["Ga", 0.9978, 0.9978, 0.0015], ["Ga", 0.1655, 0.3344, 0.0001], ["Ga", 0.3329, 0.6667, 0.9993], ["Ga", 0.3341, 0.1676, 0.0005], ["Ga", 0.4982, 0.4992, 0.9987], ["Ga", 0.6632, 0.8317, 0.9997], ["Ga", 0.4972, 0.9961, 0.0003], ["Ga", 0.6648, 0.3353, 0.0005], ["Ga", 0.8324, 0.6684, 0.9987], ["Ga", 0.8326, 0.1675, 0.0011], ["N", 0.1658, 0.6673, 0.0125], ["N", 0.3319, 0.9992, 0.0131], ["N", 0.1649, 0.1669, 0.0135], ["N", 0.3328, 0.5003, 0.013], ["N", 0.4981, 0.8309, 0.0138], ["N", 0.4996, 0.3355, 0.0137], ["N", 0.6649, 0.6658, 0.0127], ["N", 0.8305, 0.9991, 0.0135], ["N", 0.6647, 0.1671, 0.0133], ["N", 0.8331, 0.502, 0.0128], ["N", 0.9972, 0.8318, 0.0138], ["N", 0.9992, 0.335, 0.0133], ["Ga", 0.1667, 0.6668, 0.0539], ["Ga", 0.3329, 0.9996, 0.0543], ["Ga", 0.1666, 0.167, 0.0546], ["Ga", 0.3337, 0.5004, 0.0542], ["Ga", 0.4997, 0.8327, 0.0546], ["Ga", 0.5001, 0.3341, 0.0546], ["Ga", 0.6665, 0.6663, 0.054], ["Ga", 0.8327, 0.9995, 0.0547], ["Ga", 0.6662, 0.1668, 0.0545], ["Ga", 0.8337, 0.5008, 0.0541], ["Ga", 0.9996, 0.8325, 0.0546], ["Ga", 0.0003, 0.3341, 0.0545], ["N", 0.0, 0.5, 0.0681], ["N", 0.1667, 0.8333, 0.0681], ["N", 0.0, 0.0, 0.0681], ["N", 0.1667, 0.3333, 0.0681], ["N", 0.3333, 0.6667, 0.0681], ["N", 0.3333, 0.1667, 0.0681], ["N", 0.5, 0.5, 0.0681], ["N", 0.6667, 0.8333, 0.0681], ["N", 0.5, 0.0, 0.0681], ["N", 0.6667, 0.3333, 0.0681], ["N", 0.8333, 0.6667, 0.0681], ["N", 0.8333, 0.1667, 0.0681], ["Ga", 0.0, 0.5, 0.1093], ["Ga", 0.1667, 0.8333, 0.1093], ["Ga", 0.0, 0.0, 0.1093], ["Ga", 0.1667, 0.3333, 0.1093], ["Ga", 0.3333, 0.6667, 0.1093], ["Ga", 0.3333, 0.1667, 0.1093], ["Ga", 0.5, 0.5, 0.1093], ["Ga", 0.6667, 0.8333, 0.1093], ["Ga", 0.5, 0.0, 0.1093], ["Ga", 0.6667, 0.3333, 0.1093], ["Ga", 0.8333, 0.6667, 0.1093], ["Ga", 0.8333, 0.1667, 0.1093], ["N", 0.1667, 0.6667, 0.1228], ["N", 0.3333, 1.0, 0.1228], ["N", 0.1667, 0.1667, 0.1228], ["N", 0.3333, 0.5, 0.1228], ["N", 0.5, 0.8333, 0.1228], ["N", 0.5, 0.3333, 0.1228], ["N", 0.6667, 0.6667, 0.1228], ["N", 0.8333, 1.0, 0.1228], ["N", 0.6667, 0.1667, 0.1228], ["N", 0.8333, 0.5, 0.1228], ["N", 0.0, 0.8333, 0.1228], ["N", 1.0, 0.3333, 0.1228], ["Ga", 0.1667, 0.6667, 0.164], ["Ga", 0.3333, 1.0, 0.164], ["Ga", 0.1667, 0.1667, 0.164], ["Ga", 0.3333, 0.5, 0.164], ["Ga", 0.5, 0.8333, 0.164], ["Ga", 0.5, 0.3333, 0.164], ["Ga", 0.6667, 0.6667, 0.164], ["Ga", 0.8333, 1.0, 0.164], ["Ga", 0.6667, 0.1667, 0.164], ["Ga", 0.8333, 0.5, 0.164], ["Ga", 0.0, 0.8333, 0.164], ["Ga", 1.0, 0.3333, 0.164], ["N", 0.0, 0.5, 0.1775], ["N", 0.1667, 0.8333, 0.1775], ["N", 0.0, 0.0, 0.1775], ["N", 0.1667, 0.3333, 0.1775], ["N", 0.3333, 0.6667, 0.1775], ["N", 0.3333, 0.1667, 0.1775], ["N", 0.5, 0.5, 0.1775], ["N", 0.6667, 0.8333, 0.1775], ["N", 0.5, 0.0, 0.1775], ["N", 0.6667, 0.3333, 0.1775], ["N", 0.8333, 0.6667, 0.1775], ["N", 0.8333, 0.1667, 0.1775], ["Ga", 0.0, 0.5, 0.2187], ["Ga", 0.1667, 0.8333, 0.2187], ["Ga", 0.0, 0.0, 0.2187], ["Ga", 0.1667, 0.3333, 0.2187], ["Ga", 0.3333, 0.6667, 0.2187], ["Ga", 0.3333, 0.1667, 0.2187], ["Ga", 0.5, 0.5, 0.2187], ["Ga", 0.6667, 0.8333, 0.2187], ["Ga", 0.5, 0.0, 0.2187], ["Ga", 0.6667, 0.3333, 0.2187], ["Ga", 0.8333, 0.6667, 0.2187], ["Ga", 0.8333, 0.1667, 0.2187], ["N", 0.1667, 0.6667, 0.2321], ["N", 0.3333, 1.0, 0.2321], ["N", 0.1667, 0.1667, 0.2321], ["N", 0.3333, 0.5, 0.2321], ["N", 0.5, 0.8333, 0.2321], ["N", 0.5, 0.3333, 0.2321], ["N", 0.6667, 0.6667, 0.2321], ["N", 0.8333, 1.0, 0.2321], ["N", 0.6667, 0.1667, 0.2321], ["N", 0.8333, 0.5, 0.2321], ["N", 0.0, 0.8333, 0.2321], ["N", 1.0, 0.3333, 0.2321], ["H", 0.3333, 1.0, 0.2536], ["H", 0.1667, 0.1667, 0.2536], ["H", 0.3333, 0.5, 0.2536], ["H", 0.5, 0.8333, 0.2536], ["H", 0.6667, 0.6667, 0.2536], ["H", 0.6667, 0.1667, 0.2536], ["H", 0.8333, 0.5, 0.2536], ["H", 0.0, 0.8333, 0.2536], ["H", 1.0, 0.3333, 0.2536], ["O", 0.5163, 0.9998, 0.6272], ["Sc", 0.0084, 0.8307, 0.6551], ["O", 0.5204, 0.1587, 0.9118], ["O", 0.9991, 0.1462, 0.9152], ["O", 0.4756, 0.1751, 0.7866], ["O", 0.691, 0.0042, 0.69], ["O", 0.2967, 0.6965, 0.7287], ["O", 0.2273, 0.9398, 0.75], ["O", 0.644, 0.4639, 0.6804], ["O", 0.655, 0.3443, 0.629], ["O", 0.9899, 0.9914, 0.8616], ["O", 0.665, 0.8328, 0.9604], ["O", 0.8557, 0.1591, 0.8649], ["Sc", 0.1668, 0.1597, 0.9418], ["Sc", 0.2968, 0.1387, 0.7662], ["Sc", 0.1574, 0.1695, 0.8794], ["O", 0.3081, 0.3183, 0.6785], ["O", 0.3289, 0.8633, 0.6783], ["Sc", 0.5825, 0.3037, 0.7106], ["O", 0.0157, 0.1866, 0.6751], ["O", 0.9935, 0.4965, 0.9595], ["Sc", 0.0132, 0.9463, 0.8222], ["O", 0.0435, 0.3535, 0.7261], ["O", 0.5137, 0.9879, 0.962], ["Sc", 0.4954, 0.3281, 0.6522], ["Sc", 0.0389, 0.7791, 0.7705], ["Sc", 0.1806, 0.6815, 0.651], ["Sc", 0.1906, 0.5004, 0.8662], ["O", 0.5069, 0.5026, 0.6314], ["O", 0.8215, 0.8469, 0.9136], ["O", 0.1375, 0.9815, 0.6874], ["Er", 0.3271, 0.9939, 0.8902], ["Er", 0.6898, 0.1807, 0.8808], ["O", 0.1621, 0.7042, 0.7868], ["Er", 0.4836, 0.8347, 0.7003], ["O", 0.5177, 0.6735, 0.6804], ["O", 0.945, 0.8924, 0.7616], ["Sc", 0.1405, 0.253, 0.7149], ["O", 0.4839, 0.9886, 0.7326], ["Er", 0.8291, 0.4862, 0.6567], ["O", 0.982, 0.7558, 0.8139], ["Sc", 0.4554, 0.8533, 0.8413], ["O", 0.8109, 0.3255, 0.9152], ["Er", 0.9957, 0.3291, 0.9318], ["O", 0.3054, 0.6595, 0.8425], ["O", 0.4748, 0.1629, 0.6791], ["Sc", 0.9635, 0.0784, 0.7643], ["Sc", 0.7224, 0.0091, 0.8072], ["O", 0.9935, 0.9947, 0.9621], ["Sc", 0.117, 0.6855, 0.8272], ["O", 0.0265, 0.4743, 0.8433], ["Sc", 0.3347, 0.5018, 0.9348], ["Sc", 0.1649, 0.1682, 0.6533], ["O", 0.0191, 0.6692, 0.6746], ["Sc", 0.6363, 0.159, 0.7707], ["O", 0.9911, 0.6725, 0.9145], ["O", 0.1697, 0.2124, 0.7552], ["O", 0.5072, 0.0478, 0.8581], ["O", 0.8281, 0.6705, 0.9594], ["Er", 0.3423, 0.5143, 0.6576], ["O", 0.7635, 0.2017, 0.8109], ["O", 0.1439, 0.3118, 0.8541], ["O", 0.3314, 0.1625, 0.6299], ["Sc", 0.3789, 0.0094, 0.6478], ["Er", 0.1697, 0.6818, 0.9349], ["O", 0.1943, 0.0478, 0.8032], ["Er", 0.8149, 0.0021, 0.6566], ["O", 0.3217, 0.6574, 0.6285], ["O", 0.832, 0.166, 0.9616], ["O", 0.1725, 0.3324, 0.6299], ["O", 0.857, 0.1778, 0.6294], ["O", 0.8462, 0.82, 0.6801], ["Sc", 0.4997, 0.8364, 0.933], ["O", 0.1636, 0.3366, 0.9608], ["O", 0.3126, 0.1528, 0.8633], ["Sc", 0.6695, 0.6718, 0.6581], ["O", 0.3351, 0.1842, 0.9624], ["Sc", 0.0016, 0.338, 0.6536], ["O", 0.7086, 0.2783, 0.7366], ["O", 0.6824, 0.0159, 0.9123], ["O", 0.345, 0.8278, 0.91], ["O", 0.3362, 0.6677, 0.9599], ["Sc", 0.829, 0.5069, 0.9339], ["Er", 0.8243, 0.1817, 0.7163], ["Sc", 0.6627, 0.667, 0.9336], ["O", 0.3007, 0.3179, 0.914], ["O", 0.0048, 0.5025, 0.6291], ["Er", 0.4893, 0.3217, 0.931], ["O", 0.495, 0.5004, 0.9593], ["Er", 0.3497, 0.8334, 0.7638], ["O", 0.0076, 0.9956, 0.6315], ["Sc", 0.96, 0.2689, 0.8324], ["O", 0.6859, 0.8209, 0.6305], ["O", 0.661, 0.8939, 0.8453], ["Sc", 0.3262, 0.0123, 0.7107], ["Sc", 0.8325, 0.9989, 0.9399], ["O", 0.5051, 0.9253, 0.7998], ["O", 0.932, 0.0738, 0.8084], ["O", 0.9859, 0.6994, 0.7321], ["Sc", 0.9668, 0.8781, 0.7168], ["O", 0.1789, 0.8481, 0.6295], ["O", 0.1608, 0.0143, 0.9129], ["Sc", 0.6545, 0.1611, 0.943], ["O", 0.1678, 0.5234, 0.6758], ["O", 0.4958, 0.6652, 0.9157], ["Er", 0.3765, 0.0863, 0.8272], ["O", 0.2573, 0.8727, 0.8448], ["Sc", 0.0002, 0.8389, 0.933], ["Er", 0.0804, 0.5652, 0.7144], ["O", 0.9557, 0.0638, 0.7217], ["O", 0.1414, 0.8275, 0.9608], ["O", 0.668, 0.5065, 0.9151], ["O", 0.3995, 0.2055, 0.7286], ["O", 0.1723, 0.5025, 0.9103], ["O", 0.6611, 0.3324, 0.9612], ["Sc", 0.8096, 0.9633, 0.8765], ["O", 0.7671, 0.0731, 0.7624], ["O", 0.8693, 0.3506, 0.6826], ["O", 0.839, 0.6693, 0.6319]]}, "definitions": "The barrier for holes is the channel's valence edge less the insulator's, and that for electrons is the insulator's conduction edge less the channel's. By our own rule, the glass's valence edge passes over one filled level for every 20 anions, which in oxides usually puts it 0.2 to 0.7 eV under the highest, and with nitrogen can put it further. Its conduction edge passes over up to as many empty levels that are spread over fewer than ten atoms.", "run_times": ["r²SCAN and HSE06 on the channel's crystal in our DFT code (4 atoms): 11 s on 16 vCPUs (Intel Xeon).", "melt, quench and vibrations of the glass with PET-MAD, 6 runs (100 atoms): 2,202 to 2,689 s each on 4 vCPUs (AMD EPYC).", "r²SCAN relaxation of the glass in our DFT code, 6 runs (100 atoms): 95 to 447 s each on 16 vCPUs (AMD EPYC, Intel Xeon).", "levels of the glass in our DFT code, once with HSE06 and twice with dielectric-dependent PBE0, 6 runs (100 atoms): 239 to 318 s each on 16 vCPUs (AMD EPYC).", "melt and quench of the insulator on the channel with PET-MAD, 10 runs (287 atoms): 1,365 to 4,571 s each on 16 vCPUs (AMD EPYC).", "r²SCAN relaxation of the stack in our DFT code, 10 runs (377 atoms): 403 to 1,712 s each on 16 vCPUs (AMD EPYC, Intel Xeon)."]}